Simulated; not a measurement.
{"formula": "Y3Ga2Al7", "space_group": "Cmmm", "property": "electric field gradients and quadrupole couplings", "method": {"name": "r²SCAN", "program": "dft", "known_error": "In our tests on 74 crystals, 83 quadrupole couplings of various elements lay typically 10% from the measured ones, and within 25% four times in five, though small ones can be far off."}, "notes": ["The gradients are for atoms at rest. Vzz is the tensor's principal value of largest size. A coupling is the size of eQVzz/h, for the isotope's tabulated quadrupole moment Q (Stone, IAEA, INDC(NDS)-0833, 2021). A site's number counts its element's sites in the structure's order."], "caution": "Some of these results are doubtful; see the notes after them.", "structure": {"cell": {"a": 4.229, "b": 27.386, "c": 4.101}, "sites": [["Y", "2a", 0, 0, 0], ["Y", "4j", 0, 0.3189, 0.5], ["Ga", "4i", 0, 0.1377, 0], ["Al", "2c", 0.5, 0, 0.5], ["Al", "4i", 0, 0.2276, 0], ["Al", "4i", 0, 0.4184, 0], ["Al", "4j", 0, 0.081, 0.5]], "relaxed_in": "r²SCAN", "starting_structure": "a calculated one from the Alexandria database"}, "values": {"sites": {"Y1": {"Vzz_1e21_V_per_m2": 2.08, "asymmetry": 0.85}, "Y2": {"Vzz_1e21_V_per_m2": -0.26, "asymmetry": 0.82}, "Ga": {"Vzz_1e21_V_per_m2": -1.88, "asymmetry": 0.77, "isotope": "69Ga", "quadrupole_coupling_size_MHz": 7.77, "highest_NQR_line_MHz": 4.25}, "Al1": {"Vzz_1e21_V_per_m2": 2.62, "asymmetry": 0.1, "Vzz_axis": "along b", "isotope": "27Al", "quadrupole_coupling_size_MHz": 9.3, "highest_NQR_line_MHz": 2.78}, "Al2": {"Vzz_1e21_V_per_m2": -1.43, "asymmetry": 0.19, "Vzz_axis": "along a", "isotope": "27Al", "quadrupole_coupling_size_MHz": 5.06, "highest_NQR_line_MHz": 1.51}, "Al3": {"Vzz_1e21_V_per_m2": -1.39, "asymmetry": 0.76, "Vzz_axis": "along b", "isotope": "27Al", "quadrupole_coupling_size_MHz": 4.94, "highest_NQR_line_MHz": 1.36}, "Al4": {"Vzz_1e21_V_per_m2": 1.57, "asymmetry": 0.77, "Vzz_axis": "along a", "isotope": "27Al", "quadrupole_coupling_size_MHz": 5.58, "highest_NQR_line_MHz": 1.53}}}, "ground_state": {"method": "r²SCAN", "program": "dft", "energy_above_hull_meV_per_atom": 69, "magnetic_order": "none"}, "notes_on_the_results": {"notes": ["By Löwdin's projections, Al1's p orbital along the axis of Vzz holds 0.56 electrons, and the two across it 0.72 each on average; Al2's p orbital along the axis of Vzz holds 0.81 electrons, and the two across it 0.80 each on average; Al4's p orbital along the axis of Vzz holds 0.67 electrons, and the two across it 0.72 each on average. These counts move charge from anions to cations, so they compare only between sites with like neighbours, and to about 0.03 electron. In our tests an imbalance of under 0.2 electron followed the gradient poorly.", "At Y1, Y2 and Ga, a coarser mesh of k-points may change the gradient by up to a quarter, or by 0.04 × 10²¹ V/m² where it is small.", "Where the asymmetry is near 1, Vzz's sign and axis say little."]}, "run_times": {"this_property": ["r²SCAN single point with electric field gradients, 2 runs (12 atoms): 6 s (384 k-points) and 10 s (832 k-points) on 16 vCPUs (AMD EPYC).", "r²SCAN single point (12 atoms, 384 k-points): 9 s on 16 vCPUs (AMD EPYC).", "Together these used 6.7 vCPU-minutes."]}}